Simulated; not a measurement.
{"formula": "ScRuIrSn", "space_group": "F-43m", "property": "Mössbauer parameters", "of": {"nucleus": "99Ru"}, "method": {"name": "r²SCAN", "program": "dft", "known_error": "In our tests its isomer shifts missed 11 measured ones by 0.06 mm/s on average, of a range of 1.9."}, "notes": ["The parameters are for atoms at rest. Velocities are for the γ ray of 89.4 keV.", "The isomer shift is against Ru metal, from the density at the nucleus by a straight line that is fitted to the measured shifts of 11 sites. Four of those are complex ions, which we calculated in salts of our own choice.", "The values leave out spin–orbit coupling."], "values": {"sites": {"Ru": {"isomer_shift_mm_per_s": -0.67, "quadrupole_coupling_mm_per_s": 0}}}, "structure": {"cell": {"a": 6.385}, "sites": [["Sc", "4a", 0, 0, 0], ["Ru", "4c", 0.25, 0.25, 0.25], ["Ir", "4d", 0.75, 0.75, 0.75], ["Sn", "4b", 0.5, 0.5, 0.5]], "relaxed_in": "r²SCAN", "starting_structure": "a calculated one from the Open Quantum Materials Database"}, "ground_state": {"method": "r²SCAN", "program": "dft", "energy_above_hull_meV_per_atom": 0, "magnetic_order": "none"}, "notes_on_the_results": {"notes": ["By Löwdin's projections, Ru's d orbitals hold 7.63 electrons. These counts move charge from anions to cations, so they compare only between sites with like neighbours, and to about 0.03 electron."]}, "run_times": {"this_property": ["r²SCAN single point with electric field gradients, 2 runs (4 atoms): 16 s (18×18×18 k-mesh) and 40 s (25×25×25 k-mesh) on 4 vCPUs (AMD EPYC).", "r²SCAN single point (4 atoms, 15×15×15 k-mesh): 25 s on 4 vCPUs (AMD EPYC).", "Together these used 5.4 vCPU-minutes."]}}